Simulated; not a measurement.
{"formula": "Mg3PdAu2", "space_group": "P4/mmm", "property": "orbital make-up of the electronic states", "method": {"name": "r²SCAN, with Löwdin's projections of the states", "program": "our DFT code", "known_error": "In our tests on 61 crystals, our DFT code and VASP agreed within 0.05 eV on a centre and 1 point on a share nine times in ten, but another choice of orbitals often changes a share by 10 to 60% of itself, and typically moves a centre by 0.1 eV, or by 0.3 for an early metal's d and 0.7 for a metal's p."}, "notes": ["Our DFT code projects the states on free atoms' orbitals, made orthogonal by Löwdin's method, and our own script averages over energy, so counts and shares are approximate.", "A shell's centre is the mean energy of the middle 80% of its filled states, over all its element's atoms, and its marks are the means around their 10% and 90% points. Its count includes its share of the bonds, so a formally empty shell has one too.", "Energies are from the Fermi level, and states are counted down to −12 eV. A shell may have gaps between its marks, so its centre is a mean and needn't be a level. Weight in a distant band can pull a mark far out, and the centre too.", "Densities of states are of both spins, and are converged to about 5%, except beside narrow peaks and in dips. Those at the Fermi level are averaged over about 0.1 eV, so beside a steep edge they take in its tail.", "These states are calculated without spin–orbit coupling, which would split Au 5d."], "caution": "Some of these results are doubtful; see the notes after them.", "structure": {"cell": {"a": 3.21, "c": 9.844}, "sites": [["Mg", "1a", 0, 0, 0], ["Mg", "2g", 0, 0, 0.3424], ["Pd", "1d", 0.5, 0.5, 0.5], ["Au", "2h", 0.5, 0.5, 0.1727]], "relaxed_in": "r²SCAN", "starting_structure": "a calculated one from the Open Quantum Materials Database"}, "values": {"filled_shells": {"Pd 4d": {"electrons_per_atom": 9.7, "centre_eV": -3.11, "lower_mark_eV": -4.3, "upper_mark_eV": -2.1}, "Au 5d": {"electrons_per_atom": 9.8, "centre_eV": -5.07, "lower_mark_eV": -6.1, "upper_mark_eV": -3.9}}, "states_at_the_fermi_level_per_eV_per_atom": 0.3, "mean_states_per_eV_per_atom_in_ranges_from_the_fermi_level": {"−1.5 to 0 eV": 0.29, "−0.3 to 0 eV": 0.3, "0 to 0.3 eV": 0.28, "0 to 1.5 eV": 0.26}, "shares_at_the_fermi_level_percent": {"Pd 4d": 9, "Au 5d": 6, "the rest": 85}, "states_at_the_fermi_level_per_eV_per_atom_of_its_element": {"Pd 4d": 0.16, "Au 5d": 0.051}}, "ground_state": {"method": "r²SCAN", "program": "our DFT code", "energy_above_hull_meV_per_atom": 2, "magnetic_order": "none"}, "notes_on_the_results": {"notes": ["Within 1.5 eV of the Fermi level the density of states, per eV and atom and averaged over about 0.1 eV, is highest (0.31) at −0.90 eV. Within 1.5 eV of the Fermi level it is lowest (0.24) at +1.30 eV.", "The rest of the states lies in shells that aren't named, such as most elements' outer s, or in no orbital, as between the atoms. At the Fermi level it is so large that the named shells are a poor description. Most metals' empty p shells aren't projected on, so their neighbours' counts and shares take in part of that weight."]}, "run_times": {"this_property": ["Our DFT code, r²SCAN single point with density of states (6 atoms, 484 k-points, 2,800-point k-mesh for the density of states): 27 s on 4 vCPUs (AMD EPYC)."]}}